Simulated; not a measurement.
{"formula": "K2AgGeCl5", "space_group": "Cmc2_1", "property": "Bader charges", "method": {"name": "r²SCAN+rVV10, with Bader's analysis of the density", "program": "our DFT code", "known_error": "In our tests on over 100 crystals, our DFT code's and VASP's mean charges of an element differed by 0.01 e in the median, and by about 0.3 e at most, in perchlorates, where our DFT code's match a calculation with all the electrons."}, "notes": ["Sites are numbered by element in the order of the structure's list, and are given only where an element's atoms differ by 0.05 e or more.", "A Bader charge is not an oxidation state: in a salt it's usually smaller, and in an alloy it also counts how the atoms share the space.", "Our own script averages the atoms' charges, and gives any maximum of the density on a bond between two like atoms of a non-metal or metalloid to those atoms.", "The remaining notes are on the crystal's structure and ground state.", "r²SCAN+rVV10 puts Cu's and Ag's filled d levels too high, so such a compound's gap is typically 1 to 2 eV too narrow, and can close."], "values": {"mean_charges_e": {"K": 0.87, "Ag": 0.59, "Ge": 1.15, "Cl": -0.69}, "charges_of_unlike_sites_e": {"Cl1": -0.63, "Cl2": -0.72, "Cl3": -0.66, "Cl4": -0.75, "Cl5": -0.7}, "mean_basin_volumes_Å3": {"K": 21.1, "Ag": 21.6, "Ge": 19.3, "Cl": 31.5}}, "structure": {"cell": {"a": 4.486, "b": 17.504, "c": 12.274}, "sites": [["K", "4a", 0, 0.1081, 0], ["K", "4a", 0, 0.1437, 0.3641], ["Ag", "4a", 0, 0.2264, 0.6258], ["Ge", "4a", 0, 0.4545, 0.2276], ["Cl", "4a", 0, 0.073, 0.6263], ["Cl", "4a", 0, 0.2812, 1.0062], ["Cl", "4a", 0, 0.331, 0.3051], ["Cl", "4a", 0, 0.3662, 0.68], ["Cl", "4a", 0, 0.492, 0.9148]], "relaxed_in": "r²SCAN+rVV10", "starting_structure": "a calculated one from the Alexandria database"}, "ground_state": {"method": "r²SCAN+rVV10", "program": "our DFT code", "energy_above_hull_meV_per_atom": 71, "magnetic_order": "none"}, "run_times": {"this_property": ["Our DFT code, r²SCAN+rVV10 single point with Bader charges (18 atoms, 96 k-points): 21 s on 16 vCPUs (Intel Xeon)."]}}